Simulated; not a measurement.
{"defect": "a vacancy of O", "place": "3.2 Å into the amorphous SiO₂ from interface 1, Si₃N₄ under SiO₂", "stack": "SiO₂ on Si₃N₄ (model 2)", "series": ["the O vacancy in a stack of SiO₂ on Si₃N₄ (model 2), by its depth at interface 1, Si₃N₄ under SiO₂"], "model": "The clean cell has 264 atoms and is 11.3 × 11.3 Å in the plane. It repeats 14 Å of amorphous Si₃N₄ and 12 Å of amorphous SiO₂, with no vacuum. The two glasses are one small, fully bonded network, of about 2.8 g/cm³ in the nitride and 2.3 in the oxide. 11% of the nitride's atoms are H, which its band edges and permittivity leave out. The cell is one of 48 networks that were annealed by switching bonds under a model of springs, with 17 H atoms on chosen sorts of site. The learned potential PET-MAD relaxed the lowest, and r²SCAN chose among eight for a low energy, a clean gap and a usual density. The cell was aged until 47 anneals and pushes with PET-MAD proposed nothing that r²SCAN put 0.01 eV lower. r²SCAN then relaxed its atoms and its period. A real interface has many local structures, and this is only one.", "method": "Plane-wave PAW DFT in our DFT code, with waves that fade out about a cutoff of 510 eV and end at 561, the one k-point (¼, ¼, ¼) and 0.01 eV of Gaussian smearing. The meta-GGA r²SCAN and the screened hybrid HSE06 each relaxed all the atoms, at a fixed lattice. The learned potential PET-MAD, which knows no charge, relaxed 48 starts near this site and proposed 15 forms. Rough neutral single points, and then the relaxed states' orbitals, suggested which charges could be stable with the Fermi level between about -1.6 and 4.8 eV on HSE06's scale below. No charge past ±4 was tried, nor past ±2 in a cell that differs from the clean one only by an O atom or an added H. r²SCAN relaxed the likeliest forms, and some that were built by rule, with the charge +2, +1, 0, −1 or −2. In each charge that it held, it also relaxed any new form among the lowest two that another learned potential found from those forms and 32 or more distortions. That search had two rounds, whose starts and forms are counted together, repeats included. The second had more and other distortions, and handed up to twice as many forms to r²SCAN. HSE06 relaxed the lowest of them and further starts, with the charge +2, +1, 0, −1 or −2. Each charge's lowest state was then solved again, in every functional, with a free spin and a search for lower electronic states. A charge counts only if it stays at the defect. Its periodic images are removed by this study's own solution of Komsa and Pasquarello's model, with a Gaussian charge and a fitted dipole between layers of calculated permittivity, lined up at the far atoms. As a check, HSE06 relaxed each state again in a cell of twice the area, without that search. A layer's band edges are calculated apart, in the same functional on a k-mesh, and lined up by the potential at its inner atoms. They are the bulk material's, and lack a thin layer's confinement, though a monolayer's are those of the lone sheet. A crystal's have r²SCAN's shift from spin–orbit coupling, which nothing else has, and a glass's lie in the tails of its bands. No energy has vibrations or temperature.", "known_errors": "Against 10 measured levels of dangling bonds at Si and SiC under SiO₂, HSE06 was 0.58 eV off on average (28% of the gap). That failed our check, as it did no better between like cases than predicting no change. On Si its +1/0 levels were on average 0.31 eV too low (28%), and its 0/−1 levels 0.13 eV too high (12%). On SiC those of a C adatom over a second-layer C, which may not be the measured centre, were 2.01 eV too high (62%). Against 46 measured levels of main-group defects in bulk crystals, placed in the middle of such stacks' channels, HSE06 gave a value for 43, and was 0.13 eV off on average (7% of the gap). That missed our marks, but beat predicting no change between like cases. Against 24 measured levels of transition metals placed likewise, HSE06 was 0.18 eV off on average (13% of the gap). That passed our check. Against 9 measured levels in insulators, which are less surely assigned, HSE06 gave a value for 7, and was 0.54 eV off on average (8% of the insulator's calculated gap), mostly too low. That missed our marks, but beat predicting no change between like cases. Against 36 measured valence offsets at insulators, HSE06 was 0.73 eV off on average (36% of their size), mostly too low. That missed our marks, but beat predicting no change between like cases. HSE06's isotropic hyperfine couplings were a median of 22% from 9 measured ones. That missed our marks, but beat predicting no change between like cases. This stack's HSE06 barrier for holes from amorphous Si₃N₄ into amorphous SiO₂, as a mean over its interfaces, is 0.03 eV (1%) over one laboratory's measurement. At the nitride's K centre (a dangling bond on Si with three N behind it), HSE06 had the neutral's spin on that Si, as measured, at 6 of 6 sites, and the measured negative U at 2 of 6 sites (with no value at 1). The mean of its two levels was 1.22 eV too low (27% of the gap). This is no independent check. A 4×4 k-mesh moved r²SCAN's formation energies of seven defects by up to 0.03 eV (about 1%) in a stack on Si that is 12 Å wide, and a Si vacancy's by 0.18 eV (about 5%) in one of 11 Å. The search for forms had one round unless the method says two, and it can miss a lower one, above all in a glass. After one round, a harder search put some charge over 0.1 eV lower in r²SCAN in 18 of 70 random defects, by 0.55 eV on average (19% of those formation energies) and up to 1.3. After two, a third round did so in 8 of 50 others, by 0.47 eV on average (23% of those formation energies) and up to 1.0. A state with fewer than two unpaired electrons had our DFT code's light search for lower electronic states, and its standard one lowered none of 180 such states. In 139 defects, VASP's r²SCAN levels on the same structures differed by 0.02 eV on average (0.8% of the first layer's HSE06 gap).", "notes": ["The defect may have further levels in its own layer's wider gap, since a charge whose orbital lies in the bands of amorphous Si₃N₄ can't be kept on it here.", "At a level outside the gap of amorphous Si₃N₄, one of the two charges would in time give its carrier to those bands. It stays at the defect here, since this thin cell's gap is wider or its own atoms hold it."], "conventions": "Edges, levels and orbitals count from each functional's own valence edge of amorphous Si₃N₄, where that layer comes nearest to the defect. A formation energy has the Fermi level there, and exchanges atoms with O₂ molecules. Atoms keep their numbers in the clean stack. The near atoms' places count from the defect's centre, with z across the layers. Each is at its periodic image nearest that, so a bond may cross the cell's edge. An IAO charge is an atom's charge in our DFT code's intrinsic atomic orbitals. A distortion includes any shift of whole layers against each other, which so small a cell can exaggerate.", "the_site_in_the_clean_stack_in_HSE06": {"atoms": [{"atom": "O226", "bonds_angstrom": ["Si 1.613", "Si 1.628"], "bond_angles_degrees": [143.5], "iao_charge": -0.92}], "distances_between_its_neighbours_angstrom": [3.08]}, "band_edges_eV": {"HSE06": {"amorphous Si₃N₄": {"valence": 0.0, "conduction": 4.44}, "amorphous SiO₂": {"valence": -2.71, "conduction": 4.77}}, "HISS": {"amorphous Si₃N₄": {"valence": 0.0, "conduction": 5.27}, "amorphous SiO₂": {"valence": -2.92, "conduction": 5.62}}, "TASK": {"amorphous Si₃N₄": {"valence": 0.0, "conduction": 4.51}, "amorphous SiO₂": {"valence": -2.64, "conduction": 5.86}}, "r²SCAN": {"amorphous Si₃N₄": {"valence": 0.0, "conduction": 3.55}, "amorphous SiO₂": {"valence": -2.46, "conduction": 3.9}}}, "lowest held charges as the Fermi level rises through the gap of amorphous Si₃N₄": {"HSE06": ["+2", "0", "−1"], "HISS": ["+2", "0", "−1"], "TASK": ["0", "−1"], "r²SCAN": ["0", "−1"]}, "charge_transition_levels": [{"charges": "+2/+1", "eV": {"HSE06": 0.84, "HISS": 1.33, "TASK": 0.23, "r²SCAN": 0.1}, "against amorphous Si₃N₄": {"in the gap": ["HSE06", "HISS", "TASK", "r²SCAN"]}, "in_HSE06": {"both_charges_can_be_the_lowest": false, "mass_weighted_distortion_angstrom_root_u": 8.4, "note": "The two charges differ in their bonds, so the distortion and any relaxation energy include that rebonding, which may have a barrier.", "from the edges of amorphous Si₃N₄, eV": {"over_valence": 0.84, "under_conduction": 3.6}, "from the edges of amorphous SiO₂, eV": {"over_valence": 3.55, "under_conduction": 3.92}, "at the fixed atoms of charge +2": {"vertical_level_eV": 3.1, "relaxation_energy_eV": 2.26}, "eV in a cell of twice the area": 0.92}}, {"charges": "+2/0", "eV": {"HSE06": 0.09, "HISS": 0.58, "TASK": -0.46, "r²SCAN": -0.54}, "against amorphous Si₃N₄": {"in the gap": ["HSE06", "HISS"], "under the valence edge": ["TASK", "r²SCAN"]}, "in_HSE06": {"both_charges_can_be_the_lowest": true, "mass_weighted_distortion_angstrom_root_u": 11.3, "note": "The two charges differ in their bonds, so the distortion and any relaxation energy include that rebonding, which may have a barrier.", "from the edges of amorphous Si₃N₄, eV": {"over_valence": 0.09, "under_conduction": 4.36}, "from the edges of amorphous SiO₂, eV": {"over_valence": 2.79, "under_conduction": 4.68}, "eV in a cell of twice the area": 0.13}}, {"charges": "+1/0", "eV": {"HSE06": -0.67, "HISS": -0.17, "TASK": -1.15, "r²SCAN": -1.18}, "against amorphous Si₃N₄": {"under the valence edge": ["HSE06", "HISS", "TASK", "r²SCAN"]}, "in_HSE06": {"both_charges_can_be_the_lowest": false, "mass_weighted_distortion_angstrom_root_u": 4.1, "note": "The two charges differ in their bonds, so the distortion and any relaxation energy include that rebonding, which may have a barrier.", "from the edges of amorphous Si₃N₄, eV": {"over_valence": -0.67, "under_conduction": 5.11}, "from the edges of amorphous SiO₂, eV": {"over_valence": 2.04, "under_conduction": 5.43}, "at the fixed atoms of charge +1": {"vertical_level_eV": 1.76, "relaxation_energy_eV": 2.43}, "eV in a cell of twice the area": -0.65}}, {"charges": "0/−1", "eV": {"HSE06": 4.03, "HISS": 4.66, "TASK": 3.93, "r²SCAN": 3.33}, "against amorphous Si₃N₄": {"in the gap": ["HSE06", "HISS", "TASK", "r²SCAN"]}, "in_HSE06": {"both_charges_can_be_the_lowest": true, "mass_weighted_distortion_angstrom_root_u": 4.0, "from the edges of amorphous Si₃N₄, eV": {"over_valence": 4.03, "under_conduction": 0.42}, "from the edges of amorphous SiO₂, eV": {"over_valence": 6.73, "under_conduction": 0.74}, "at the fixed atoms of charge 0": {"vertical_level_eV": 5.02}, "at the fixed atoms of charge −1": {"vertical_level_eV": 2.41, "relaxation_energy_eV": 1.62}, "eV in a cell of twice the area": 4.0}}], "U = E(q+1) + E(q−1) − 2E(q), in eV, by q": {"+1": {"HSE06": -1.51, "HISS": -1.51, "TASK": -1.38, "r²SCAN": -1.28}, "0": {"HSE06": 4.7, "HISS": 4.83, "TASK": 5.08, "r²SCAN": 4.51}, "−1": {"r²SCAN": 1.0}}, "charge_states": [{"charge": "+2", "formation_energy_eV": {"HSE06": 5.53, "HISS": 5.01, "r²SCAN": 6.92}, "in_HSE06": {"net_spin_moment_mu_B": 0, "atoms": [{"atom": "Si114", "bonds_angstrom": {"O262": 1.582, "O209": 1.591, "O251": 1.645, "O232": 1.804}, "bond_angles_degrees": [84.8, 100.7, 111.5, 114.8, 114.9, 126.8], "iao_charge": 1.85, "iao_charge_in_the_clean_stack": 1.86}, {"atom": "Si185", "bonds_angstrom": {"O237": 1.553, "O203": 1.563, "O207": 1.563}, "bond_angles_degrees": [114.9, 118.7, 126.3], "iao_charge": 1.9, "iao_charge_in_the_clean_stack": 1.85}], "distances_across_the_defect_angstrom": {"Si114–Si185": 4.6}, "new_bonds_angstrom": {"Si114–O232": 1.8}, "largest_move_of_a_host_atom_angstrom": {"within 5 Å": 1.01, "beyond": 0.64}, "localised_orbitals": [{"eV": 2.38, "spin": "both", "filling": 0.0, "share_on_the_near_atoms": 0.83, "largest_shares": {"Si185": 0.39, "O203": 0.12, "O207": 0.12, "O237": 0.09}}, {"eV": 3.29, "spin": "both", "filling": 0.0, "share_on_the_near_atoms": 0.85, "largest_shares": {"Si185": 0.39, "O203": 0.1, "O207": 0.1, "O237": 0.09}}, {"eV": 3.73, "spin": "both", "filling": 0.0, "share_on_the_near_atoms": 0.56, "largest_shares": {"Si185": 0.12, "Si114": 0.09, "O232": 0.05, "O262": 0.05}}], "included_correction_for_periodic_images_eV": 0.77, "near_atoms_angstrom": {"O251": [1.86, 0.88, 0.44], "Si185": [-1.63, 1.19, -1.07], "O203": [-2.07, -0.31, -0.92], "Si114": [2.5, -0.57, -0.01], "O209": [2.15, -0.57, -1.56], "O207": [-1.71, 2.28, 0.04], "O237": [-0.95, 1.54, -2.42], "O262": [2.3, -1.96, 0.72], "O244": [-0.77, 0.75, 3.12], "O212": [-1.2, -2.73, -1.66], "Si150": [-2.43, -1.69, -1.89], "Si164": [3.26, 1.74, 0.51], "Si147": [1.93, -1.07, -3.1], "Si160": [-1.55, 3.65, 1.02], "O232": [4.08, 0.18, 0.41], "Si111": [-0.2, 2.25, 3.51], "N40": [0.97, -2.48, -3.23], "Si157": [2.24, -3.45, 1.45]}}, "change of HSE06's formation energy in a cell of twice the area, eV": -0.09, "higher_forms_without_the_electronic_search": {"HSE06": [{"eV_higher": 0.23, "net_spin_moment_mu_B": 0, "new_bonds_angstrom": {"Si114–O232": 1.81, "Si185–O213": 2.02}}], "r²SCAN": [{"eV_higher": 0.17, "net_spin_moment_mu_B": 0, "new_bonds_angstrom": {"Si114–O222": 1.82}}]}}, {"charge": "+1", "formation_energy_eV": {"HSE06": 6.37, "HISS": 6.34, "r²SCAN": 7.02}, "in_HSE06": {"net_spin_moment_mu_B": 1, "atoms": [{"atom": "Si114", "bonds_angstrom": {"O251": 1.597, "O209": 1.6, "O262": 1.611}, "bond_angles_degrees": [105.8, 114.2, 121.0], "iao_charge": 1.56, "iao_charge_in_the_clean_stack": 1.86}, {"atom": "Si185", "bonds_angstrom": {"O237": 1.579, "O203": 1.58, "O207": 1.591}, "bond_angles_degrees": [113.3, 114.1, 123.7], "iao_charge": 1.71, "iao_charge_in_the_clean_stack": 1.85}], "distances_across_the_defect_angstrom": {"Si114–Si185": 3.28}, "largest_move_of_a_host_atom_angstrom": {"within 5 Å": 0.29, "beyond": 0.16}, "hirshfeld_spins": {"Si114": 0.42, "Si185": 0.24, "O209": 0.07}, "hyperfine_couplings_MHz": [{"atom": "Si114", "isotope": "Si-29", "isotropic": -494.7, "principal_values": [-557.0, -463.8, -463.2]}, {"atom": "Si185", "isotope": "Si-29", "isotropic": -178.7, "principal_values": [-206.4, -164.9, -164.7]}, {"atom": "O251", "isotope": "O-17", "isotropic": -84.2, "principal_values": [-100.2, -76.8, -75.7]}, {"atom": "O209", "isotope": "O-17", "isotropic": -55.8, "principal_values": [-76.4, -45.9, -45.0]}], "localised_orbitals": [{"eV": -1.6, "spin": "up", "filling": 1.0, "share_on_the_near_atoms": 0.43, "largest_shares": {"Si114": 0.16, "Si185": 0.08, "N39": 0.04, "N3": 0.04}}, {"eV": 0.98, "spin": "down", "filling": 0.0, "share_on_the_near_atoms": 0.95, "largest_shares": {"Si114": 0.33, "Si185": 0.26, "O203": 0.08, "O209": 0.07}}, {"eV": 2.34, "spin": "up", "filling": 0.0, "share_on_the_near_atoms": 0.94, "largest_shares": {"Si185": 0.35, "Si114": 0.27, "O207": 0.07, "O262": 0.07}}, {"eV": 3.59, "spin": "down", "filling": 0.0, "share_on_the_near_atoms": 0.88, "largest_shares": {"Si114": 0.28, "Si185": 0.27, "O262": 0.08, "O207": 0.06}}], "included_correction_for_periodic_images_eV": 0.2, "near_atoms_angstrom": {"Si114": [1.55, -0.51, -0.1], "Si185": [-1.25, 1.01, -0.89], "O203": [-2.05, -0.35, -0.95], "O251": [2.1, 0.85, 0.52], "O209": [1.79, -0.4, -1.68], "O207": [-1.57, 2.18, 0.13], "O262": [1.95, -1.94, 0.53], "O237": [-0.76, 1.51, -2.31], "O244": [-0.71, 0.78, 3.15], "O212": [-1.24, -2.77, -1.69], "Si150": [-2.46, -1.69, -1.9], "Si147": [1.8, -1.05, -3.16], "Si164": [3.52, 1.7, 0.48], "Si160": [-1.54, 3.59, 1.04], "Si111": [-0.15, 2.29, 3.52], "N40": [0.87, -2.48, -3.3], "Si157": [2.12, -3.4, 1.32]}}, "change of HSE06's formation energy in a cell of twice the area, eV": -0.02, "higher_forms_without_the_electronic_search": {"HSE06": [{"eV_higher": 0.1, "net_spin_moment_mu_B": 1, "new_bonds_angstrom": {"Si114–O222": 1.82}}], "r²SCAN": [{"eV_higher": 0.14, "net_spin_moment_mu_B": 1, "new_bonds_angstrom": {"Si114–O222": 1.82}}, {"eV_higher": 0.22, "net_spin_moment_mu_B": 1, "new_bonds_angstrom": {"Si114–O232": 1.83}}, {"eV_higher": 0.27, "net_spin_moment_mu_B": 1, "new_bonds_angstrom": {"Si114–O222": 1.82}}]}}, {"charge": "0", "formation_energy_eV": {"HSE06": 5.7, "HISS": 6.17, "r²SCAN": 5.84}, "in_HSE06": {"net_spin_moment_mu_B": 0, "atoms": [{"atom": "Si114", "bonds_angstrom": {"O251": 1.624, "O209": 1.638, "O262": 1.685, "Si185": 2.521}, "bond_angles_degrees": [96.3, 99.7, 102.5, 104.6, 112.9, 135.6], "iao_charge": 1.38, "iao_charge_in_the_clean_stack": 1.86}, {"atom": "Si185", "bonds_angstrom": {"O203": 1.628, "O237": 1.64, "O207": 1.662, "Si114": 2.521}, "bond_angles_degrees": [103.5, 104.0, 105.9, 107.6, 114.1, 120.1], "iao_charge": 1.42, "iao_charge_in_the_clean_stack": 1.85}], "distances_across_the_defect_angstrom": {"Si114–Si185": 2.52}, "new_bonds_angstrom": {"Si114–Si185": 2.52}, "largest_move_of_a_host_atom_angstrom": {"within 5 Å": 0.31, "beyond": 0.15}, "localised_orbitals": [{"eV": -1.67, "spin": "both", "filling": 1.0, "share_on_the_near_atoms": 0.44, "largest_shares": {"Si114": 0.12, "Si185": 0.11, "N32": 0.06, "O203": 0.06}}, {"eV": 4.72, "spin": "both", "filling": 0.0, "share_on_the_near_atoms": 0.76, "largest_shares": {"Si114": 0.25, "Si185": 0.16, "O262": 0.11, "Si157": 0.07}}], "included_correction_for_periodic_images_eV": 0.0, "near_atoms_angstrom": {"Si114": [1.3, -0.35, -0.16], "Si185": [-0.87, 0.8, -0.73], "O203": [-1.99, -0.35, -0.97], "O251": [2.11, 0.89, 0.5], "O207": [-1.4, 2.08, 0.19], "O209": [1.89, -0.39, -1.69], "O262": [1.74, -1.84, 0.5], "O237": [-0.58, 1.46, -2.2], "O244": [-0.68, 0.79, 3.17], "Si150": [-2.42, -1.66, -1.86], "O212": [-1.24, -2.8, -1.68], "Si147": [1.83, -1.05, -3.13], "Si160": [-1.49, 3.5, 1.02], "Si164": [3.52, 1.69, 0.47], "Si157": [2.06, -3.29, 1.24], "N40": [0.88, -2.48, -3.27], "Si111": [-0.13, 2.31, 3.53]}}, "change of HSE06's formation energy in a cell of twice the area, eV": 0.0}, {"charge": "−1", "formation_energy_eV": {"HSE06": 9.72, "HISS": 10.83, "r²SCAN": 9.17}, "in_HSE06": {"net_spin_moment_mu_B": 1, "atoms": [{"atom": "Si114", "bonds_angstrom": {"O251": 1.674, "O209": 1.71, "O262": 1.801, "Si185": 2.636}, "bond_angles_degrees": [89.7, 95.8, 96.3, 97.7, 104.7, 156.8], "iao_charge": 1.03, "iao_charge_in_the_clean_stack": 1.86}, {"atom": "Si185", "bonds_angstrom": {"O237": 1.673, "O203": 1.674, "O207": 1.707, "Si114": 2.636}, "bond_angles_degrees": [99.2, 101.7, 102.3, 109.1, 115.1, 126.3], "iao_charge": 1.21, "iao_charge_in_the_clean_stack": 1.85}], "distances_across_the_defect_angstrom": {"Si114–Si185": 2.64}, "new_bonds_angstrom": {"Si114–Si185": 2.64}, "largest_move_of_a_host_atom_angstrom": {"within 5 Å": 0.33, "beyond": 0.18}, "hirshfeld_spins": {"Si114": 0.43, "Si185": 0.26, "O262": 0.09}, "hyperfine_couplings_MHz": [{"atom": "Si114", "isotope": "Si-29", "isotropic": -1014.0, "principal_values": [-1081.6, -986.4, -973.9]}, {"atom": "Si185", "isotope": "Si-29", "isotropic": -876.8, "principal_values": [-927.3, -852.9, -850.2]}, {"atom": "O262", "isotope": "O-17", "isotropic": -125.9, "principal_values": [-150.2, -114.7, -112.8]}, {"atom": "O237", "isotope": "O-17", "isotropic": -67.1, "principal_values": [-75.9, -63.0, -62.3]}], "localised_orbitals": [{"eV": -0.23, "spin": "up", "filling": 1.0, "share_on_the_near_atoms": 0.61, "largest_shares": {"Si114": 0.14, "N40": 0.13, "Si185": 0.11, "N65": 0.09}}, {"eV": 0.4, "spin": "down", "filling": 1.0, "share_on_the_near_atoms": 0.94, "largest_shares": {"Si114": 0.3, "Si185": 0.27, "O203": 0.1, "O209": 0.08}}, {"eV": 3.37, "spin": "up", "filling": 1.0, "share_on_the_near_atoms": 0.95, "largest_shares": {"Si114": 0.38, "Si185": 0.27, "O262": 0.1}}, {"eV": 5.53, "spin": "down", "filling": 0.0, "share_on_the_near_atoms": 0.66, "largest_shares": {"Si114": 0.26, "Si185": 0.17, "O262": 0.07}}], "included_correction_for_periodic_images_eV": 0.2, "near_atoms_angstrom": {"Si114": [1.23, -0.5, -0.02], "Si185": [-0.87, 0.9, -0.78], "O203": [-2.02, -0.3, -0.98], "O251": [2.12, 0.8, 0.55], "O209": [1.84, -0.44, -1.62], "O207": [-1.57, 2.21, 0.06], "O237": [-0.81, 1.47, -2.35], "O262": [2.14, -1.96, 0.53], "O244": [-0.67, 0.77, 3.17], "Si150": [-2.42, -1.61, -1.84], "O212": [-1.26, -2.78, -1.69], "Si147": [1.8, -1.04, -3.07], "Si164": [3.49, 1.62, 0.47], "Si160": [-1.5, 3.53, 0.97], "Si111": [-0.12, 2.29, 3.49], "N40": [0.88, -2.48, -3.28], "Si157": [2.19, -3.36, 1.3]}}, "change of HSE06's formation energy in a cell of twice the area, eV": -0.02, "higher_forms_without_the_electronic_search": {"r²SCAN": [{"eV_higher": 0.44, "net_spin_moment_mu_B": 1, "new_bonds_angstrom": {"Si114–Si185": 2.42}}, {"eV_higher": 0.5, "net_spin_moment_mu_B": 1, "new_bonds_angstrom": {"N65–Si162": 1.97, "Si114–Si185": 2.6}, "broken_bonds_angstrom": {"N65–Si147": 2.36}}, {"eV_higher": 1.4, "net_spin_moment_mu_B": 1}]}}], "to_add_to_HSE06's_formation_energies_eV": {"with O from amorphous SiO₂ that is in equilibrium with the element Si": -4.29}, "HSE06's levels beyond that range, without the electronic search, eV": {"−1/−2": 4.92}, "agreement_of_the_functionals": {"formation_energies_of_one_sign": "4 of 4"}, "run_times": ["r²SCAN relaxation in our DFT code (264 atoms): 46 s on 16 vCPUs (AMD EPYC).", "search of the defect's forms with the learned potential PET-MAD, 2 runs (263 atoms): 401 to 533 s each on 16 vCPUs (AMD EPYC).", "r²SCAN single point with a search for lower states in our DFT code (264 atoms): 84 s on 16 vCPUs (AMD EPYC).", "r²SCAN rough single points on the proposed forms in our DFT code, 3 runs (263 atoms): 87 to 146 s each on 16 vCPUs (AMD EPYC 9755, Intel Xeon Platinum 8488C).", "r²SCAN relaxation in our DFT code, 27 runs (263 to 264 atoms): 10 to 25 s each on one H100.", "relaxations with a learned potential, and not DFT, 10 runs (263 atoms): 7 to 17 s each on one shared H100.", "r²SCAN single point with a search for lower states in our DFT code, 6 runs (263 atoms): 10 to 15 s each on one H100.", "HSE06 relaxation in our DFT code, 2 runs (264 to 528 atoms): 16 to 35 s each on one H200.", "HSE06 single point with a search for lower states in our DFT code, 9 runs (263 to 264 atoms): 29 to 56 s each on one H100.", "HSE06 relaxation in our DFT code, 12 runs (263 to 527 atoms): 13 to 73 s each on one H100.", "HISS single point with a search for lower states in our DFT code, 4 runs (263 atoms): 43 to 54 s each on one H100.", "HISS single point with a search for lower states in our DFT code (264 atoms): 40 s on one H200.", "TASK single point with a search for lower states in our DFT code, 3 runs (263 atoms): 11 to 13 s each on one H100.", "TASK single point with a search for lower states in our DFT code, 2 runs (263 to 264 atoms): 91 to 421 s each on 16 vCPUs (AMD EPYC, Intel Xeon Platinum 8488C)."]}